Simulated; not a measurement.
{"formula": "BaSr3Cu8(BO3)8", "space_group": "P222", "property": "altermagnetism and spin splitting", "method": {"name": "r²SCAN+U (U = 3 eV on Cu)", "program": "dft", "known_error": "Its classing of a given order agreed with a second analysis for all 137 antiferromagnets in our tests, and r²SCAN overstated the largest splitting by 40% in the one metal that we set against photoemission (Yang et al., arXiv:2405.12575)."}, "notes": ["These values belong to the calculated collinear order, which may well not be the real one, and another order would have others.", "But for a few atoms, the crystal's cell is nearly 2 copies of a smaller one. The smaller cell's bands and phonon branches are folded into this one's zone, so a gap may be direct, or a state or mode lie at Γ, only by that folding.", "The remaining notes are on the crystal's structure and ground state.", "In our tests on ten oxides and oxychlorides of divalent Cu, the gap in r²SCAN with a U missed measured ones by 0.4 eV on average, and was from 1.0 too narrow to 0.4 too wide.", "r²SCAN+U can choose the wrong magnetic order, or give one to a crystal that really has none."], "caution": "Some of these results are doubtful; see the notes after them.", "structure": {"cell": {"a": 6.836, "b": 8.991, "c": 9.018}, "sites": [["Ba", "1a", 0, 0, 0], ["Sr", "1b", 0.5, 0, 0], ["Sr", "1g", 0, 0.5, 0.5], ["Sr", "1h", 0.5, 0.5, 0.5], ["Cu", "4u", 0.2143, 0.3872, 0.885], ["Cu", "4u", 0.2985, 0.1152, 0.3865], ["B", "4u", 0.2434, 0.296, 0.2063], ["B", "4u", 0.2695, 0.2074, 0.7038], ["O", "4u", 0.1971, 0.399, 0.1002], ["O", "4u", 0.2429, 0.3557, 0.6706], ["O", "4u", 0.2566, 0.176, 0.853], ["O", "4u", 0.2599, 0.3294, 0.3551], ["O", "4u", 0.2696, 0.1474, 0.1746], ["O", "4u", 0.3111, 0.1012, 0.5999]], "relaxed_in": "r²SCAN+U (U = 3 eV on Cu)", "starting_structure": "a calculated one from the Materials Project"}, "values": {"is_altermagnet": true, "largest_spin_moment_within_a_sphere_μB": 0.68, "wave_type": "d", "mean_splitting_in_the_top_1_eV_of_filled_states_eV": 0.018, "mean_splitting_in_the_bottom_1_eV_of_empty_states_eV": 0.008, "largest_splitting_in_those_filled_states_eV": 0.109, "is_clearly_below_other_sorts_of_order": false, "best_other_order_less_best_altermagnet_meV_per_magnetic_atom": 0.1}, "ground_state": {"method": "r²SCAN+U", "program": "dft", "energy_above_hull_meV_per_atom": 24, "magnetic_order": "antiferromagnetic"}, "notes_on_the_results": {"notes": ["In the calculated order, spins are parallel out to 2.91 Å, and opposed in all of the Cu2–Cu2 pairs at 3.44 Å and in all of the Cu1–Cu1 pairs at 3.56 Å. An element's sites are numbered as they come in the structure. The real crystal's pattern can be another.", "It is an altermagnet, of d-wave type. No translation or inversion takes one spin's atoms to the other's, but a twofold rotation does. So the two spins' bands are split, with a sign that changes across two surfaces through Γ. Of the orders that were searched, the best that isn't an altermagnet lies within 0.5 meV per Cu of it, which is too close to rank. That compares the best order of each sort on the structure and k-points of the search's rougher runs, and so leaves out what each gains by relaxing. An order that alternates from cell to cell is no altermagnet. For each of the 7 distinct ways to double the cell, the one that is most like this order was also run, with no atom moved from this order's own relaxed structure. The lowest of those, which alternates across the (011) planes, lies 4.5 meV per Cu higher. The energy that is given for the best other order counts the lowest of the doubled cells too.", "The splittings leave out spin–orbit coupling, and are between each band and the same band of the other spin at its k-point. A mean splitting is over a mesh of 251 k-points that is skewed to keep off the planes where symmetry allows no splitting. The largest splitting found in the top 1 eV of the filled states is 0.11 eV, between −0.74 and −0.63 eV from the valence top, at a point near k = (0, 0.25, 0.25). Bands are paired in order of energy, which understates a splitting where they cross. Here k is in the reciprocal axes of the conventional cell."]}, "run_times": {"this_property": ["r²SCAN+U single point with band energies (44 atoms, 80 k-points, bands at 125 k-points, spin-polarised): 5.7 min on 16 vCPUs (AMD EPYC).", "r²SCAN+U single point, 8 runs (spin-polarised): from 69 s (44 atoms, 64 k-points) to 2.0 min (88 atoms, 32 k-points) on 16 vCPUs (AMD EPYC), summing to 12 min.", "Together these used 4.7 vCPU-hours."]}}